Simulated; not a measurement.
{"formula": "RbCoNpN3", "space_group": "P-1", "property": "Bader charges", "method": {"name": "r²SCAN, with Bader's analysis of the density", "program": "our DFT code", "known_error": "In our tests on over 100 crystals, our DFT code's and VASP's mean charges of an element differed by 0.01 e in the median, and by about 0.3 e at most, in perchlorates, where our DFT code's match a calculation with all the electrons."}, "notes": ["Sites are numbered by element in the order of the structure's list, and are given only where an element's atoms differ by 0.05 e or more.", "A Bader charge is not an oxidation state: in a salt it's usually smaller, and in an alloy it also counts how the atoms share the space.", "Our own script averages the atoms' charges, and gives any maximum of the density on a bond between two like atoms of a non-metal or metalloid to those atoms.", "The values leave out spin–orbit coupling.", "The remaining notes are on the crystal's structure and ground state.", "A partly filled 5f shell has several states in r²SCAN, and a calculation can end in one that is up to 0.1 eV per atom above the lowest, with another gap and another ranking of the magnetic orders. An order of the 5f electrons can distort a crystal far more here than it really does: in our tests it strained a cubic one by 3.5%.", "The ground state's moments on neptunium are the spins alone, without the orbital moments that spin–orbit coupling brings. The real moments on neptunium, and their order, may be quite different, or they may vanish.", "r²SCAN puts the filled 5f levels of neptunium too high and the empty ones too low, so the real gap may be much wider than r²SCAN's.", "r²SCAN can choose the wrong magnetic order, or give one to a crystal that really has none.", "r²SCAN puts the magnetic metals Cr, Fe and Co too low in energy beside many of their compounds, so this crystal's energy above the hull may be too high."], "caution": "The crystal's structure or ground state is in some doubt; see the notes after the results.", "structure": {"cell": {"a": 3.468, "b": 7.887, "c": 8.205, "alpha": 72.43, "beta": 89.39, "gamma": 87.16}, "sites": [["Rb", "2i", 0.2347, 0.2035, 0.2663], ["Co", "2i", 0.2418, 0.0727, 0.9034], ["Np", "2i", 0.2671, 0.6669, 0.3433], ["N", "2i", 0.1959, 0.1647, 0.6584], ["N", "2i", 0.2683, 0.8489, 0.0596], ["N", "2i", 0.2868, 0.5121, 0.6371]], "relaxed_in": "r²SCAN", "starting_structure": "a calculated one from the Alexandria database"}, "values": {"mean_charges_e": {"Rb": 0.82, "Co": 0.92, "Np": 2.24, "N": -1.33}, "charges_of_unlike_sites_e": {"N1": -1.34, "N2": -1.24, "N3": -1.4}, "mean_basin_volumes_Å3": {"Rb": 26.6, "Co": 10.4, "Np": 17.1, "N": 16.2}}, "ground_state": {"method": "r²SCAN", "program": "our DFT code", "energy_above_hull_meV_per_atom": 42, "magnetic_order": "antiferromagnetic"}, "notes_on_the_results": {"notes": ["The basins leave out 4% of the cell, where the density is under 0.001 electrons per bohr³.", "The remaining notes are on the crystal's structure and ground state.", "The crystal's relaxation began in space group P2_1/m with 12 atoms in the primitive cell, and didn't keep that symmetry.", "Against the structure on which the magnetic orders were first compared, the lowest one's relaxation strains the crystal by up to 2.8% and shifts atoms by up to 0.19 Å."]}, "run_times": {"this_property": ["Our DFT code, r²SCAN single point with Bader charges (24 atoms, 240 k-points, spin-polarised): 3.7 min on 16 vCPUs (Intel Xeon)."]}}